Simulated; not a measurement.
{"formula": "Tl2NpW3O12", "space_group": "R-3m", "property": "orbital make-up of the electronic states", "method": {"name": "r²SCAN+U (U = 1 eV on Np and 3 eV on W), with Löwdin's projections of the states", "program": "dft", "known_error": "We haven't tested it with a U on an f shell, and without a U another choice of orbitals often changes a share by 10 to 60% of itself, and typically moves a centre by 0.1 eV, or by 0.3 for an early metal's d and 0.7 for a metal's p."}, "notes": ["The DFT code projects the states on free atoms' orbitals, made orthogonal by Löwdin's method, and our own script averages over energy, so counts and shares are approximate.", "A shell's centre is the mean energy of the middle 80% of its filled states, over all its element's atoms, and its marks are the means around their 10% and 90% points. Its count includes its share of the bonds, so a formally empty shell has one too.", "What a shell has below the lowest energy that is counted, as in the 2s bands of N, O and F, is left out, so its count can be short.", "Energies are from the valence-band top, and states are counted down to −12 eV, or −17 for Tl 6s. A shell may have gaps between its marks, so its centre is a mean and needn't be a level. Weight in a distant band can pull a mark far out, and the centre too.", "The U lowers the filled states of the shell that it acts on and raises the empty ones, so these figures depend on its size.", "In reality the 5f states of Np are much changed by spin–orbit coupling and by correlation, which are left out, so their figures are only a rough guide.", "The shares of the highest filled and the lowest empty state are means over any states that are degenerate with them. Those within 0.3 eV can differ, since a flatter band nearby can outweigh that state.", "The rest of the states lies in shells that aren't named, such as most elements' outer s, or in no orbital, as between the atoms. Most metals' empty p shells aren't projected on, so their neighbours' counts and shares take in part of that weight.", "The d shell of Np is wide enough to take in part of the neighbours' states, so its weight in the filled states can be too high.", "These states are calculated without spin–orbit coupling, which would split Tl 6p and W 5d.", "The remaining notes are on the crystal's structure and ground state.", "The ground state's moments on neptunium are the spins alone, without the orbital moments that spin–orbit coupling brings. The real moments on neptunium, and their order, may be quite different, or they may vanish.", "With spin–orbit coupling a gap in r²SCAN+U is usually too narrow, so it needn't be nearer the real one than the gap without.", "r²SCAN+U can choose the wrong magnetic order, or give one to a crystal that really has none."], "caution": "The crystal's structure or ground state is in some doubt; see the notes after the results.", "values": {"filled_shells": {"Tl 6s": {"electrons_per_atom": 1.9, "centre_eV": -3.78, "lower_mark_eV": -5.8, "upper_mark_eV": -1.6}, "Tl 6p": {"electrons_per_atom": 0.4, "centre_eV": -3.24, "lower_mark_eV": -5.7, "upper_mark_eV": -1.5}, "Np 6d": {"electrons_per_atom": 1.4, "centre_eV": -3.95, "lower_mark_eV": -5.9, "upper_mark_eV": -1.9}, "Np 5f": {"electrons_per_atom": 3.7, "centre_eV": -0.69, "lower_mark_eV": -3.1, "upper_mark_eV": 0.0}, "W 5d": {"electrons_per_atom": 2.9, "centre_eV": -5.25, "lower_mark_eV": -7.2, "upper_mark_eV": -3.2}, "O 2p": {"electrons_per_atom": 4.8, "centre_eV": -3.38, "lower_mark_eV": -6.1, "upper_mark_eV": -1.6}}, "shares_within_0.3_eV_of_the_valence_band_top_percent": {"Np 5f": 78, "O 2p": 18, "W 5d": 3, "Tl 6p": 1, "the rest": 1}, "shares_within_0.3_eV_of_the_conduction_band_bottom_percent": {"W 5d": 54, "Np 5f": 26, "O 2p": 14, "Tl 6p": 3, "Np 6d": 1, "the rest": 2}, "shares_of_the_highest_filled_state_percent": {"Np 5f": 76, "O 2p": 20, "W 5d": 1, "Tl 6p": 1, "Tl 6s": 1, "the rest": 1}, "shares_of_the_lowest_empty_state_percent": {"W 5d": 54, "Np 5f": 32, "O 2p": 9, "Tl 6p": 3, "the rest": 1}}, "structure": {"cell": {"a": 7.368, "c": 18.936}, "sites": [["Tl", "6c", 0, 0, 0.3363], ["Np", "3a", 0, 0, 0], ["W", "9d", 0.5, 0, 0.5], ["O", "18h", 0.1202, 0.8798, 0.1785], ["O", "18h", 0.1435, 0.8565, 0.9322]], "relaxed_in": "r²SCAN+U (U = 1 eV on Np and 3 eV on W)", "starting_structure": "a calculated one from the Alexandria database"}, "ground_state": {"method": "r²SCAN+U", "program": "dft", "energy_above_hull_meV_per_atom": 48, "magnetic_order": "antiferromagnetic"}, "notes_on_the_results": {"notes": ["The remaining notes are on the crystal's structure and ground state.", "The spins lie 7.4 Å or more apart and hardly couple, so they would be paramagnetic at all but the lowest temperatures.", "The electrons with a U may settle in several states, and this is the lowest that a search found in this cell.", "The ground state's band edges weren't searched for again with spin–orbit coupling, so its gap with that may be too wide."]}, "run_times": {"this_property": ["r²SCAN+U single point with density of states (36 atoms, 4×4×4 k-mesh, 9×9×9 k-mesh for the density of states, spin-polarised): 1.9 min on 16 vCPUs (Intel Xeon)."]}}